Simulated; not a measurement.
{"formula": "C11H12NO5P", "space_group": "P2_1", "property": "effective masses", "method": {"name": "r²SCAN+rVV10 without spin–orbit coupling or phonons, as the bare bands' conductivity masses, averaged over each edge's carriers at 300 K", "program": "The DFT code and BoltzTraP2 26.3.1"}, "notes": ["A carrier's mass is the harmonic mean over directions.", "The distance to the next band is the least at one k-point, among the states within 0.1 eV of the edge.", "A density-of-states mass gives the effective density of states at 300 K, and can lie under the conductivity mass where a band isn't parabolic.", "Values are capped at 50 mₑ. A heavier mass is only rough, and the interpolation's noise can make it far too light.", "Coordinates of k are in the reciprocal axes of the conventional cell.", "The remaining notes are on the crystal's structure and ground state.", "In a crystal of molecules, the gap in r²SCAN+rVV10 was typically 35 to 45% narrower than by G₀W₀ in our tests."], "caution": "Some of these results are doubtful; see the notes after them.", "structure": {"cell": {"a": 6.138, "b": 10.006, "c": 9.225, "beta": 99.51}, "sites": [["C", "2a", 0.0069, 0, 0.4059], ["C", "2a", 0.0929, 0.1356, 0.3639], ["C", "2a", 0.0992, 0.7118, 0.7226], ["C", "2a", 0.0949, 0.0593, 0.8512], ["C", "2a", 0.127, 0.5945, 0.1845], ["C", "2a", 0.1865, 0.7259, 0.1601], ["C", "2a", 0.1697, 0.2839, 0.9332], ["C", "2a", 0.189, 0.2068, 0.5067], ["C", "2a", 0.1802, 0.9238, 0.8249], ["C", "2a", 0.2458, 0.1563, 0.9113], ["C", "2a", 0.2739, 0.114, 0.2699], ["H", "2a", 0.0762, 0.4464, 0.6906], ["H", "2a", 0.0625, 0.22, 0.576], ["H", "2a", 0.1075, 0.5131, 0.5159], ["H", "2a", 0.1629, 0.66, 0.8255], ["H", "2a", 0.2336, 0.7229, 0.6596], ["H", "2a", 0.2508, 0.5223, 0.2305], ["H", "2a", 0.2093, 0.054, 0.1734], ["H", "2a", 0.2588, 0.3034, 0.4845], ["H", "2a", 0.2841, 0.3607, 0.9818], ["H", "2a", 0.3571, 0.7576, 0.1901], ["H", "2a", 0.3364, 0.2094, 0.2366], ["H", "2a", 0.4189, 0.1311, 0.941], ["P", "2a", 0.4303, 0.9888, 0.5136], ["O", "2a", 0.0225, 0.8424, 0.7567], ["O", "2a", 0.1884, 0.9176, 0.4753], ["O", "2a", 0.3656, 0.1271, 0.5889], ["O", "2a", 0.3724, 0.8913, 0.8575], ["O", "2a", 0.4605, 0.042, 0.3515], ["N", "2a", 0.0427, 0.8194, 0.1021]], "relaxed_in": "r²SCAN+rVV10", "starting_structure": "a measured one from the Crystallography Open Database"}, "values": {"electron_mass_mₑ": 4.8, "electron_masses_by_direction_mₑ": {"along b": 2.4, "at 7° from a": 6.0, "at 7° from the normal to the ab plane": 22}, "electron_density_of_states_mass_mₑ": 4.8, "effective_density_of_conduction_states_at_300_K_per_cm3": 2.6e+20, "conduction_bottom_at": "zone-boundary point k = (0.5, 0, −0.5)", "distance_to_the_next_conduction_band_eV": 0.11, "hole_mass_mₑ": 35, "hole_masses_by_direction_mₑ": {"along b": 21, "at 24° from the normal to the bc plane": 49, "at 7° from [10−1]": "over 50"}, "hole_density_of_states_mass_mₑ": 21, "effective_density_of_valence_states_at_300_K_per_cm3": 2.3e+21, "valence_top_at": "near k = (0.01, 0.25, 0.49)", "distance_to_the_next_valence_band_eV": 0.0}, "ground_state": {"method": "r²SCAN+rVV10", "program": "dft", "energy_above_hull_meV_per_atom": 305, "magnetic_order": "none"}, "notes_on_the_results": {"notes": ["The valence band comes within 0.02 eV of its top at the zone-boundary point k = (0.5, 0, −0.5) too.", "Holes, whose edge lies at a point near k = (0.01, 0.25, 0.49): 20.9 mₑ along b, 49.2 at 24° from the normal to the bc plane and 56 at 7° from [10−1], with a harmonic mean of 34.9. Their band comes within 0.02 eV of that edge at the zone-boundary point k = (0.5, 0, −0.5), where the gap counts as direct. Their density-of-states mass, with all bands and valleys, is 20.5 mₑ. At the edge's own wavevector, the next band lies 0.08 eV lower. Among the states within 0.1 eV of the edge, that vertical distance falls to zero.", "HSE06 puts a band edge in another valley, so the masses may differ from these.", "The remaining notes are on the crystal's structure and ground state.", "Its volume ends 9% smaller than in the measured structure from which it began. The calculation leaves out thermal and zero-point expansion."], "on_the_method": {"known_error": "We have no test on crystals of molecules or on bands as narrow as its electrons' and holes', whose masses depend strongly on the functional, and whose real carriers often hop as small polarons."}}, "run_times": {"this_property": ["r²SCAN+rVV10 single point with band energies, 6 runs (60 atoms, 20 k-points): from 14 s (bands at 38 k-points) to 2.8 min (bands at 320 k-points) on 16 vCPUs, summing to 6.3 min.", "BoltzTraP2, band interpolation and Boltzmann transport (60 atoms, 10 bands, 361 irreducible k-points): 5 s on 4 vCPUs (Intel Xeon).", "Together these used 1.7 vCPU-hours."]}}